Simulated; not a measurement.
{"formula": "BaGa2Se4", "space_group": "Cccm", "property": "Seebeck coefficient against doping and temperature", "of": {"carriers": "electrons"}, "method": {"name": "Boltzmann equation at a constant relaxation time, on r²SCAN's bands with spin–orbit coupling and without rVV10", "program": "The DFT code and BoltzTraP2 26.3.1", "known_error": "In our only tests with gaps over 1 eV in r²SCAN, on three oxides and TiCoSb, whose gaps reach 2.2 eV, it fell short of all 14 measured coefficients, typically by a third. Our checks add no k-points between the lines that a note describes, so a value can occasionally be off by several times what they show, above all where many bands cross near an edge, as in a supercell."}, "notes": ["Each mass is that of one parabolic band with as many electrons and the same conductivity or Seebeck coefficient.", "The values without an axis are for grains of all orientations side by side.", "While one sign of carrier conducts, the coefficient depends on how the relaxation time changes with energy, and not on its length. The second set of values has scattering in proportion to the density of states, which in doped crystals missed measurements by more, nearly always falling short, and sometimes had the wrong sign.", "Doping only moves the Fermi level in the static crystal's bands, which is crude at 10²¹ per cm³. Phonon drag and polarons are left out, and whether the crystal can be so doped or so heated isn't calculated.", "The remaining notes are on the crystal's structure and ground state.", "The gap in r²SCAN+rVV10 is typically 20 to 30% too narrow, by our tests."], "structure": {"cell": {"a": 6.269, "b": 11.285, "c": 11.334}, "sites": [["Ba", "4a", 0, 0, 0.25], ["Ga", "8l", 0.0007, 0.2573, 0], ["Se", "8k", 0.25, 0.25, 0.163], ["Se", "8l", 0.2405, 0.9131, 0]], "relaxed_in": "r²SCAN+rVV10", "starting_structure": "a calculated one from the Materials Project"}, "values": {"net_doping_per_cm3": [1e+18, 1e+19, 1e+20, 1e+21], "seebeck_coefficient_microvolt_per_K": {"300 K": [-368, -180, -52, null], "600 K": [-458, -264, -102, null], "900 K": [-518, -322, -150, null]}, "seebeck_coefficient_with_scattering_by_density_of_states_microvolt_per_K": {"300 K": [-322, -140, -28, null], "600 K": [-407, -215, -56, null], "900 K": [-456, -260, -83, null]}, "seebeck_coefficient_by_axis_microvolt_per_K": {"a": {"300 K": [-368, -182, -52, null], "600 K": [-459, -265, -102, null], "900 K": [-519, -324, -153, null]}, "b": {"300 K": [-367, -180, -52, null], "600 K": [-457, -263, -101, null], "900 K": [-515, -320, -147, null]}, "c": {"300 K": [-367, null, -53, null], "600 K": [-458, -264, -103, null], "900 K": [-518, -322, -151, null]}}, "conductivity_over_relaxation_time_1e18_per_ohm_m_s": {"300 K": [0.073, 0.73, 6.6, null], "600 K": [0.07, 0.69, 6.4, null], "900 K": [0.066, 0.65, 6.0, null]}, "conductivity_over_relaxation_time_by_axis_1e18_per_ohm_m_s": {"a": {"300 K": [0.08, 0.79, 7.3, null], "600 K": [0.077, 0.76, 7.0, null], "900 K": [0.072, 0.72, 6.6, null]}, "b": {"300 K": [0.068, 0.67, 6.0, null], "600 K": [0.065, 0.64, 5.8, null], "900 K": [0.06, 0.59, 5.4, null]}, "c": {"300 K": [0.072, null, 6.5, null], "600 K": [0.069, 0.68, 6.3, null], "900 K": [0.064, 0.64, 5.9, null]}}, "fermi_level_above_the_conduction_band_bottom_eV": {"300 K": [-0.04, 0.03, 0.2, null], "600 K": [-0.15, -0.02, 0.18, null], "900 K": [-0.27, -0.09, 0.15, null]}, "conductivity_mass_in_electron_masses": {"300 K": [0.38, 0.39, 0.43, null], "600 K": [0.4, 0.41, 0.44, null], "900 K": [0.43, 0.43, 0.47, null]}, "seebeck_mass_in_electron_masses": {"300 K": [0.37, 0.38, 0.38, null], "600 K": [0.38, 0.38, 0.4, null], "900 K": [0.4, 0.4, 0.44, null]}, "highest_power_factor_over_relaxation_time_1e10_W_per_m_K2_s": {"300 K": 3.3, "600 K": 10, "900 K": 19}, "doping_at_that_power_factor_per_cm3": {"300 K": 5e+20, "600 K": 6e+20, "900 K": 7e+20}, "seebeck_coefficient_at_that_power_factor_microvolt_per_K": {"300 K": -35, "600 K": -59, "900 K": -82}, "with_a_coefficient_of_at_least_100_microvolt_per_K": {"highest_power_factor_over_relaxation_time_1e10_W_per_m_K2_s": {"300 K": 2.5, "600 K": 6.8, "900 K": 17}, "doping_at_that_power_factor_per_cm3": {"300 K": 2e+19, "600 K": 6e+19, "900 K": 3e+20}, "seebeck_coefficient_at_that_power_factor_microvolt_per_K": {"300 K": -135, "600 K": -133, "900 K": -101}}, "gap_of_these_bands_eV": 2.11}, "ground_state": {"method": "r²SCAN+rVV10", "program": "dft", "energy_above_hull_meV_per_atom": 0, "magnetic_order": "none"}, "notes_on_the_results": {"notes": ["The bands have a gap of 2.11 eV, against a gap of 2.24 eV without spin–orbit coupling.", "Within 0.3 eV of their bottom, the conduction bands have minima at the zone-boundary point k = (0, 1, 0) (one valley). Here k is in the reciprocal axes of the conventional cell. Valleys with a barrier of under 15 meV between them count as one. Where two bands cross, the interpolation can make the crossing look like a valley.", "The sums count the calculated bands' states within 1.2 eV of the band edges, with BoltzTraP2's limit on the Fermi function's argument (fd._FD_XMAX) set to 60. For the second set, our script finds the mean squared velocity at each energy in bins of 0.005 meV, on up to eight randomly shifted k-meshes.", "BoltzTraP2 interpolated the bands from 253 k-points that symmetry leaves distinct, and misses further points near the edges by about 1 meV. The crystal's lattice planes lie up to 11.3 Å apart, so each k-point near a band edge was put on a line of 12 across the zone, at right angles to those planes. As a check, the sums were repeated with lines of half as many, and with a Fourier series that is smoother from one line to the next, each time with other random shifts. That changes the given tables of Seebeck coefficients and conductivities by 5% or less, with a coefficient's size taken as at least 86 μV/K and at most 500. Any that it changes by over 5%, or doesn't give, is null, as is an axis's coefficient wherever its conductivity is. So is any mass or power factor that rests on one, or itself changes by over 10%, or whose best doping isn't settled.", "A Seebeck coefficient is also null where the Fermi level would lie over 0.5 eV beyond the gap, which wasn't calculated.", "The highest power factor is sought among the dopings of 10¹⁷ to 10²¹ per cm³ that give the coefficient the carriers' own sign, and leave the Fermi level within 0.5 eV of the gap. At 300, 600 and 900 K its coefficient is under 100 μV/K in size, so the carriers' own conduction of heat would leave a poor thermoelectric."]}, "run_times": {"this_property": ["r²SCAN single point, 2 runs (14 atoms): 8 s (24 k-points) and 24 s (108 k-points) on 4 vCPUs.", "r²SCAN single point with band energies, 3 runs (14 atoms, 24 k-points): from 9 s (bands at 6 k-points) to 20 s (bands at 50 k-points) on 4 vCPUs, summing to 45 s.", "r²SCAN+SOC single point with band energies (14 atoms, 24 k-points, bands at 26 k-points): 55 s on 4 vCPUs (Intel Xeon 6975P-C).", "r²SCAN+SOC single point with band energies, 2 runs (14 atoms, 24 k-points): 4 s (bands at 35 k-points) and 4 s (bands at 80 k-points) on one H100 GPU.", "r²SCAN+SOC single point with band energies (14 atoms, 24 k-points, bands at 154 k-points): 4.2 min on 16 vCPUs (Intel Xeon).", "BoltzTraP2, band interpolation and Boltzmann transport, 3 runs (14 atoms, 13 bands): from 13 s (253 irreducible k-points) to 17 s (179 irreducible k-points) on 4 vCPUs (AMD EPYC), summing to 44 s.", "BoltzTraP2, band interpolation and search for valleys (14 atoms, 13 bands, 105 irreducible k-points): 2 s on 4 vCPUs (Intel Xeon).", "Together these used 79 vCPU-minutes and 8 s of an H100."]}}